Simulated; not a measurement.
{"material": "amorphous SiO₂/largely crystalline HfO₂ with an oxide layer of 75% Ta and 25% Pm", "family": "dipole layers between amorphous silica and largely crystalline hafnia", "design": {"dopant": "Pm", "codopant": "Ta", "share": 75}, "added_cations_1e14_per_cm2": {"Pm": 1.81, "Ta": 5.44}, "method": "Learned potentials made this structure. NEP89 quenched the two films, and PET-MAD relaxed them, and then, with every mass set to 25 u, melted the middle of the stack at 5000 K, held it at 3200 K for 4.5 ps, cooled it to 1400 K in 9 ps and then to 100 K, and relaxed it. r²SCAN in our DFT code at 500 eV (PAW, Γ point, dipole correction) then relaxed it for up to 12 steps, towards 0.12 eV/Å. Atoms tagged 0 stayed where the potentials put them, and those tagged 2 moved as one body. The undoped stacks' and crystalline oxides' values were calculated beforehand in our DFT code, with the same PAW files. A threshold shift is the vacuum step of a blank, which is the same stack with a layer of HfO₂, less this stack's. The learned potential is poor for open 4f shells, so it melted La in place of Pm, and only the DFT relaxation tells the two apart. There Pm is trivalent, with its 4f electrons held in the core, so their levels are left out of the gap.", "check_against_measurements": "This method missed its check: for six elements, differences between mean shifts were 0.32 V off, where 0.25 was allowed and predicting no change gives 0.44. That supports a large change's direction, and not its size. The other quantities are unchecked. No measured shift was compared for Pm.", "limits": "There is no silicon channel, gate metal or fixed charge, and the layer was put at the interface by hand. The potentials have no explicit long-range electrostatics. PET-MAD's energies favour large dipoles more than r²SCAN's do, so it probably exaggerates differences between layers. The slab's free faces can set its gap. The melt's height is fixed by an assumed volume for each oxide, which the added thickness mostly repeats.", "note": "This is one small glass. Its step scatters from glass to glass by 0.6 to 1.2 V, depending on the layer, so only the mean of many is a prediction. A state's shares are as our DFT code divides it among the atoms, and another division would give other shares.", "caution": "Some of these results are doubtful; see the notes after them.", "zero_of_the_shifts": "The blank only adds HfO₂ to HfO₂, which should shift nothing, yet its vacuum step lies 0.26 ± 0.05 V from that of the stack with no layer, for an unknown cause. So the zero of these shifts is unsure by about that much, and those from the blank were mostly more negative than the measured ones. This layer's mean shift is negative from the blank and positive from the stack with no layer, so the calculation doesn't show which way it moves a threshold.", "threshold_shift_of_all_cells_V": {"mean": -0.23, "standard_error": 0.068, "cells": 128, "mean_from_the_stack_with_no_layer": 0.035}, "r2SCAN": {"vacuum_step_hafnia_less_silica_eV": -2.248, "slab_gap_eV": 3.951, "highest_filled_state_shares": {"O": 0.94, "Si": 0.01, "Hf": 0.05, "Ta": 0.0, "Pm": 0.0}, "lowest_empty_state_shares": {"O": 0.35, "Si": 0.01, "Hf": 0.08, "Ta": 0.56, "Pm": 0.01}, "threshold_shift_V": -0.137, "largest_force_left_eV_per_angstrom": 0.098, "dopants": {"Pm": {"effective_coordination_number": 3.94, "oxygen_bond_angstrom": 2.284, "share_of_its_oxygens_on_Si": 0.56, "share_of_its_oxygens_on_Hf": 0.33}, "Ta": {"effective_coordination_number": 4.97, "oxygen_bond_angstrom": 1.938, "share_of_its_oxygens_on_Si": 0.31, "share_of_its_oxygens_on_Hf": 0.46}}, "Si_O_Si_bridges": 41, "oxygens_on_one_Si": 14, "O_O_bonds": 0}, "structure_from_the_learned_potentials": {"cell_angstrom": [10.5, 10.5, 30.0], "elements": "O Si Si Si O O O Si O O O Si Si O Si O Si Si Si O Si O O Si O O O Si Si O O O O O Si O O Si O O Si O O O O Si O O Si O O O O Si O Si O O O Si Si O O Si O O O O O O O O Hf O O Hf O O O O Hf O O Hf Hf O Hf O O O Hf O Hf O O O O O Hf O Hf O O O Hf O O Hf O O Hf Hf O O Hf O O O O Hf Hf O O O O Hf O Hf O O Hf O O O Hf O O O Hf O Hf O O Hf O O Ta O O Ta O O Pm Ta O Ta O O Ta O O O O Pm O O O O O Ta", "tags": "11100011111001000110111001011001110001011000001100101011000001110010000121212211121221122211111221212111221211112122221122111122221211222222112111111111111111111111111111", "positions_angstrom": [[2.57, 2.089, 11.592], [3.62, 3.421, 11.554], [6.419, 7.398, 9.261], [1.159, 3.825, 6.098], [6.919, 7.622, 6.113], [6.469, 1.469, 6.335], [10.075, 4.322, 10.131], [8.925, 3.734, 11.153], [9.592, 2.971, 12.45], [7.313, 0.419, 11.257], [3.356, 7.385, 13.085], [8.874, 3.632, 6.423], [10.361, 4.846, 8.598], [2.454, 10.228, 13.167], [3.841, 4.795, 5.901], [1.033, 4.197, 7.684], [7.846, 0.888, 7.012], [8.175, 1.106, 10.1], [4.09, 9.054, 10.132], [4.77, 3.497, 5.502], [6.881, 6.013, 11.748], [6.294, 9.059, 14.439], [7.434, 2.443, 14.023], [8.081, 8.376, 6.997], [1.217, 0.791, 8.334], [7.897, 4.758, 11.901], [1.856, 8.238, 7.515], [6.558, 9.788, 15.866], [0.468, 10.487, 9.52], [8.982, 2.022, 6.716], [10.392, 9.069, 8.967], [4.833, 2.853, 12.433], [3.356, 7.603, 10.575], [4.531, 0.767, 18.369], [2.26, 1.358, 7.232], [3.602, 4.779, 7.5], [3.718, 9.927, 8.725], [4.028, 0.225, 16.912], [2.317, 4.683, 5.309], [8.028, 2.719, 10.279], [2.584, 0.455, 11.721], [7.567, 8.204, 8.556], [1.594, 2.268, 6.083], [10.159, 4.002, 5.471], [4.715, 6.122, 5.58], [6.066, 3.047, 6.386], [5.247, 5.969, 11.746], [5.608, 8.546, 10.052], [0.318, 7.854, 7.991], [0.245, 6.421, 8.764], [1.533, 10.249, 10.719], [8.157, 9.908, 6.456], [9.299, 4.209, 14.841], [4.162, 3.597, 8.443], [9.769, 0.801, 10.193], [3.693, 6.448, 11.793], [7.372, 3.883, 5.861], [3.384, 2.216, 8.044], [7.768, 0.681, 8.598], [3.17, 9.232, 7.348], [5.41, 7.195, 6.59], [4.063, 3.746, 10.014], [7.198, 6.399, 10.218], [9.032, 2.819, 13.975], [5.585, 6.609, 8.105], [2.811, 0.039, 6.455], [4.053, 10.29, 11.236], [9.612, 7.793, 6.87], [8.996, 4.578, 7.746], [4.389, 8.449, 6.658], [5.712, 3.369, 7.957], [0.418, 9.581, 14.74], [4.226, 0.005, 24.262], [8.096, 7.128, 15.584], [5.698, 0.006, 22.877], [8.312, 0.138, 20.626], [2.933, 8.762, 24.634], [8.218, 7.004, 22.683], [1.819, 7.237, 18.435], [7.425, 8.742, 20.926], [6.082, 8.667, 19.071], [8.221, 3.505, 22.684], [4.752, 6.981, 18.509], [4.226, 3.505, 24.265], [6.81, 5.258, 23.169], [10.102, 7.417, 19.64], [0.514, 1.564, 19.347], [5.693, 7.006, 22.875], [0.127, 1.755, 24.685], [0.126, 8.756, 24.688], [6.486, 3.668, 15.618], [0.031, 9.2, 17.312], [8.535, 3.528, 20.556], [7.069, 1.806, 21.091], [4.662, 3.83, 19.392], [2.972, 0.006, 22.677], [5.374, 8.754, 24.69], [10.446, 1.368, 17.366], [9.478, 3.505, 24.266], [7.949, 2.834, 16.713], [1.559, 5.26, 23.163], [1.937, 10.498, 18.938], [1.86, 4.973, 20.641], [9.974, 10.151, 19.656], [1.563, 1.757, 23.162], [0.442, 7.008, 22.872], [2.034, 7.488, 15.557], [6.813, 1.755, 23.17], [4.352, 1.677, 20.822], [9.561, 1.798, 20.782], [3.219, 10.418, 20.568], [8.4, 6.865, 20.657], [5.698, 3.506, 22.878], [7.064, 5.268, 20.987], [1.562, 8.758, 23.161], [0.447, 0.007, 22.872], [0.124, 5.257, 24.688], [5.371, 5.257, 24.691], [9.636, 5.235, 20.65], [3.056, 3.362, 20.519], [9.476, 7.006, 24.265], [8.224, 10.499, 22.685], [4.63, 9.154, 20.306], [6.388, 8.862, 17.143], [7.164, 3.456, 19.125], [5.807, 1.915, 19.455], [2.97, 3.508, 22.681], [9.48, 0.003, 24.264], [8.184, 5.258, 24.639], [8.187, 1.758, 24.64], [9.836, 3.296, 16.751], [2.93, 5.262, 24.634], [1.696, 8.944, 20.906], [2.88, 1.259, 16.439], [6.811, 8.756, 23.168], [2.966, 7.015, 22.679], [0.445, 3.508, 22.873], [2.934, 1.758, 24.634], [4.223, 7.007, 24.263], [5.374, 1.755, 24.691], [0.556, 5.568, 19.17], [2.206, 2.894, 18.648], [8.184, 8.755, 24.641], [6.028, 5.294, 18.865], [1.78, 1.759, 20.994], [8.114, 10.314, 15.844], [6.546, 7.015, 14.656], [4.599, 3.202, 15.97], [5.372, 0.434, 15.903], [1.918, 8.434, 13.891], [6.375, 5.176, 14.324], [6.418, 5.072, 17.039], [5.938, 0.911, 12.87], [9.973, 0.015, 16.006], [7.258, 6.97, 19.048], [3.507, 7.094, 16.965], [10.1, 3.437, 18.946], [9.864, 1.749, 14.914], [0.894, 8.823, 19.06], [10.306, 5.308, 17.292], [7.238, 7.142, 12.851], [6.967, 0.152, 19.15], [4.813, 7.005, 15.656], [10.202, 6.384, 15.221], [3.603, 9.158, 17.019], [1.347, 3.504, 15.89], [0.612, 7.433, 13.211], [2.969, 4.947, 11.898], [3.089, 5.224, 17.131], [2.878, 3.22, 16.802]]}, "structure_after_r2SCAN": {"cell_angstrom": [10.5, 10.5, 30.0], "elements": "O Si Si Si O O O Si O O O Si Si O Si O Si Si Si O Si O O Si O O O Si Si O O O O O Si O O Si O O Si O O O O Si O O Si O O O O Si O Si O O O Si Si O O Si O O O O O O O O Hf O O Hf O O O O Hf O O Hf Hf O Hf O O O Hf O Hf O O O O O Hf O Hf O O O Hf O O Hf O O Hf Hf O O Hf O O O O Hf Hf O O O O Hf O Hf O O Hf O O O Hf O O O Hf O Hf O O Hf O O Ta O O Ta O O Pm Ta O Ta O O Ta O O O O Pm O O O O O Ta", "tags": "11100011111001000110111001011001110001011000001100101011000001110010000121212211121221122211111221212111221211112122221122111122221211222222112111111111111111111111111111", "positions_angstrom": [[2.58, 2.168, 11.552], [3.619, 3.503, 11.543], [6.41, 7.409, 9.25], [1.159, 3.825, 6.098], [6.919, 7.622, 6.113], [6.469, 1.469, 6.335], [10.097, 4.364, 10.134], [8.91, 3.807, 11.109], [9.611, 3.045, 12.382], [7.303, 0.546, 11.264], [3.315, 7.48, 13.073], [8.874, 3.632, 6.423], [10.361, 4.846, 8.598], [2.517, 10.359, 13.146], [3.841, 4.795, 5.901], [1.033, 4.197, 7.684], [7.846, 0.888, 7.012], [8.181, 1.164, 10.081], [4.118, 9.107, 10.132], [4.77, 3.497, 5.502], [6.871, 6.086, 11.746], [6.378, 9.349, 14.32], [7.458, 2.634, 13.969], [8.081, 8.376, 6.997], [1.217, 0.791, 8.334], [7.905, 4.833, 11.904], [1.856, 8.238, 7.515], [6.626, 10.065, 15.763], [0.463, 10.494, 9.519], [8.982, 2.022, 6.716], [10.392, 9.069, 8.967], [4.827, 2.939, 12.431], [3.356, 7.676, 10.58], [4.593, 1.055, 18.257], [2.26, 1.358, 7.232], [3.602, 4.779, 7.5], [3.718, 9.927, 8.725], [4.075, 0.506, 16.806], [2.317, 4.683, 5.309], [8.04, 2.788, 10.217], [2.621, 0.54, 11.674], [7.567, 8.204, 8.556], [1.594, 2.268, 6.083], [10.159, 4.002, 5.471], [4.715, 6.122, 5.58], [6.066, 3.047, 6.386], [5.238, 6.06, 11.799], [5.623, 8.569, 10.052], [0.318, 7.854, 7.991], [0.245, 6.421, 8.764], [1.553, 10.291, 10.717], [8.157, 9.908, 6.456], [9.353, 4.452, 14.694], [4.162, 3.597, 8.443], [9.768, 0.822, 10.189], [3.684, 6.528, 11.796], [7.372, 3.883, 5.861], [3.384, 2.216, 8.044], [7.768, 0.681, 8.598], [3.17, 9.232, 7.348], [5.41, 7.195, 6.59], [4.064, 3.81, 10.008], [7.155, 6.376, 10.194], [9.057, 3.021, 13.9], [5.585, 6.609, 8.105], [2.811, 0.039, 6.455], [4.099, 10.377, 11.211], [9.612, 7.793, 6.87], [8.996, 4.578, 7.746], [4.389, 8.449, 6.658], [5.712, 3.369, 7.957], [0.465, 9.834, 14.674], [4.319, 0.32, 24.139], [8.195, 7.39, 15.429], [5.792, 0.321, 22.754], [8.369, 0.446, 20.498], [3.027, 9.078, 24.512], [8.312, 7.319, 22.56], [1.902, 7.526, 18.366], [7.486, 9.052, 20.805], [6.141, 8.961, 18.954], [8.315, 3.82, 22.561], [4.818, 7.284, 18.41], [4.319, 3.821, 24.142], [6.904, 5.573, 23.046], [10.18, 7.721, 19.536], [0.574, 1.859, 19.256], [5.787, 7.322, 22.752], [0.22, 2.07, 24.562], [0.22, 9.072, 24.565], [6.538, 3.943, 15.516], [0.105, 9.501, 17.256], [8.602, 3.841, 20.422], [7.131, 2.118, 20.964], [4.728, 4.15, 19.28], [3.066, 0.322, 22.554], [5.467, 9.069, 24.567], [10.515, 1.656, 17.28], [9.571, 3.82, 24.142], [8.035, 3.166, 16.614], [1.653, 5.575, 23.04], [2.01, 10.803, 18.829], [1.925, 5.279, 20.538], [10.06, 10.451, 19.596], [1.657, 2.073, 23.039], [0.535, 7.324, 22.749], [2.005, 7.675, 15.532], [6.907, 2.071, 23.047], [4.423, 1.995, 20.698], [9.612, 2.108, 20.667], [3.298, 10.737, 20.446], [8.471, 7.175, 20.531], [5.791, 3.822, 22.755], [7.143, 5.579, 20.872], [1.656, 9.073, 23.038], [0.54, 0.322, 22.749], [0.218, 5.572, 24.565], [5.465, 5.572, 24.568], [9.699, 5.545, 20.507], [3.13, 3.678, 20.397], [9.569, 7.321, 24.142], [8.317, 10.815, 22.562], [4.711, 9.474, 20.201], [6.453, 9.114, 17.017], [7.226, 3.764, 19.0], [5.874, 2.226, 19.332], [3.064, 3.823, 22.558], [9.574, 0.319, 24.141], [8.278, 5.573, 24.516], [8.28, 2.073, 24.517], [9.92, 3.575, 16.657], [3.024, 5.577, 24.511], [1.791, 9.262, 20.806], [2.931, 1.541, 16.329], [6.905, 9.071, 23.045], [3.06, 7.33, 22.556], [0.539, 3.823, 22.75], [3.028, 2.074, 24.511], [4.316, 7.323, 24.14], [5.468, 2.071, 24.568], [0.638, 5.878, 19.05], [2.268, 3.192, 18.543], [8.278, 9.07, 24.518], [6.097, 5.607, 18.731], [1.854, 2.073, 20.881], [8.173, 10.597, 15.779], [6.614, 7.285, 14.549], [4.668, 3.482, 15.914], [5.427, 0.7, 15.793], [1.919, 8.595, 13.849], [6.438, 5.435, 14.225], [6.481, 5.381, 16.911], [5.989, 1.087, 12.849], [10.038, 0.287, 15.92], [7.333, 7.276, 18.923], [3.557, 7.365, 16.869], [10.169, 3.732, 18.839], [9.926, 2.011, 14.861], [0.972, 9.122, 18.965], [10.39, 5.605, 17.172], [7.248, 7.331, 12.731], [7.036, 0.46, 19.017], [4.851, 7.296, 15.543], [10.222, 6.546, 15.086], [3.656, 9.439, 16.922], [1.423, 3.813, 15.749], [0.568, 7.631, 13.195], [2.966, 5.024, 11.898], [3.173, 5.493, 17.076], [2.927, 3.505, 16.696]]}, "notes_on_the_results": {"known_limit": "Where our DFT code holds a lanthanide's 4f shell in the core, it uses pslibrary's PAW files with an added f projector. That projector was set by agreement with VASP, so a repeat in VASP isn't wholly independent. "}, "run_times": ["melt and quench of 2 cells with the learned potential PET-MAD, 64 runs (170 atoms): 2,063 to 6,745 s each on 4 vCPUs (AMD EPYC, Intel Xeon).", "r²SCAN relaxation in our DFT code, 128 runs (170 atoms): 132 to 729 s each on 16 vCPUs (AMD EPYC, Intel Xeon).", "HSE06 single point in our DFT code, 4 runs (170 atoms): 686 to 1,830 s each on 16 vCPUs (AMD EPYC, Intel Xeon)."]}